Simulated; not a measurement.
{"formula": "Ba2RuAgN", "space_group": "P4/mmm", "property": "electric field gradients and quadrupole couplings", "method": {"name": "r²SCAN+rVV10", "program": "dft", "known_error": "In our tests on 74 crystals, 83 quadrupole couplings of various elements lay typically 10% from the measured ones, and within 25% four times in five, though small ones can be far off."}, "notes": ["The gradients are for atoms at rest. Vzz is the tensor's principal value of largest size. A coupling is the size of eQVzz/h, for the isotope's tabulated quadrupole moment Q (Stone, IAEA, INDC(NDS)-0833, 2021)."], "caution": "Some of these results are doubtful; see the notes after them.", "values": {"sites": {"Ba": {"Vzz_1e21_V_per_m2": -21.4, "asymmetry": 0.1, "isotope": "137Ba", "quadrupole_coupling_size_MHz": 122, "highest_NQR_line_MHz": 61.2}, "Ru": {"Vzz_1e21_V_per_m2": -22.9, "asymmetry": 0.0, "isotope": "101Ru", "quadrupole_coupling_size_MHz": 254, "highest_NQR_line_MHz": 76.3}, "Ag": {"Vzz_1e21_V_per_m2": null}, "N": {"Vzz_1e21_V_per_m2": -5.86, "asymmetry": 0.0, "Vzz_axis": "along c (towards a neighbouring Ru)", "isotope": "14N", "quadrupole_coupling_size_MHz": 2.9, "highest_NQR_line_MHz": 2.17}}}, "structure": {"cell": {"a": 5.741, "c": 3.784}, "sites": [["Ba", "2e", 0, 0.5, 0.5], ["Ru", "1a", 0, 0, 0], ["Ag", "1c", 0.5, 0.5, 0], ["N", "1b", 0, 0, 0.5]], "relaxed_in": "r²SCAN+rVV10", "starting_structure": "a calculated one from the Alexandria database"}, "ground_state": {"method": "r²SCAN+rVV10", "program": "dft", "energy_above_hull_meV_per_atom": 50, "magnetic_order": "none"}, "notes_on_the_results": {"notes": ["In 10²¹ V/m², Vzz comes out as −0.52 (asymmetry 0.00) at Ag. That isn't given as a value, since it changes much with the k-points.", "By Löwdin's projections, N's p orbital along the axis of Vzz holds 1.47 electrons, and the two across it 1.29 each on average. These counts move charge from anions to cations, so they compare only between sites with like neighbours, and to about 0.03 electron. In our tests an imbalance of under 0.2 electron followed the gradient poorly.", "At Ba and Ru, a coarser mesh of k-points may change the gradient by up to a quarter, or by 0.04 × 10²¹ V/m² where it is small."]}, "run_times": {"this_property": ["r²SCAN+rVV10 single point with electric field gradients (5 atoms, 2,940 k-points): 14 s on 16 vCPUs (AMD EPYC).", "r²SCAN+rVV10 single point with electric field gradients (5 atoms, 1,536 k-points): 16 s on 4 vCPUs (AMD EPYC).", "r²SCAN+rVV10 single point (5 atoms, 648 k-points): 11 s on 4 vCPUs (AMD EPYC).", "Together these used 5.5 vCPU-minutes."]}}